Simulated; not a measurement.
{"formula": "Ba2GaHP4O14", "space_group": "P-1", "property": "dielectric response", "method": {"name": "r²SCAN perturbation theory, at 0 K", "program": "dft", "known_error": "In our tests against measurements, in r²SCAN, electronic permittivities of main-group and closed-shell compounds were typically 4% too high (65 crystals), but no tested crystal was molecular or hydrogen-bonded."}, "notes": ["The indices and the reflectance, at normal incidence, hold well below the gap and above the vibrations, and the polarisability is by Clausius and Mossotti's relation. A single permittivity is a mean over directions, and the single index and the reflectance follow from the mean electronic permittivity. The principal indices are listed lowest first, and the birefringence is their spread.", "Tensors have x along a and y in the plane of a and b, and a Born tensor is that of the atom at its site's listed position, with a row for each direction of the field. An element's sites are numbered in the structure's order.", "The listed frequencies are harmonic, at Γ and transverse, with each degenerate set given once, and a negative one is imaginary. Stability away from Γ wasn't calculated.", "The remaining notes are on the crystal's structure and ground state.", "The gap in r²SCAN is typically 20 to 30% too narrow, by our tests."], "caution": "Some of these results are doubtful; see the notes after them.", "values": {"static_permittivity": null, "electronic_permittivity": 2.79, "ionic_permittivity": null, "refractive_index": 1.67, "principal_refractive_indices": [1.65, 1.668, 1.693], "birefringence": 0.042, "reflectance_below_the_gap": 0.063, "electronic_polarisability_Å3_per_formula_unit": 24.8, "static_permittivity_tensor": null, "electronic_permittivity_tensor": [[2.78, 0.07, -0.02], [0.07, 2.8, -0.01], [-0.02, -0.01, 2.79]], "born_charges_e": [{"site": "Ba", "mean": 2.74, "tensor": [[2.71, 0.03, -0.05], [0.14, 2.76, 0.06], [-0.02, 0.13, 2.76]]}, {"site": "Ga", "mean": 3.38, "tensor": [[3.73, 0.35, -0.1], [-0.18, 3.03, -0.33], [0.38, -0.15, 3.39]]}, {"site": "H", "mean": 1.17, "tensor": [[0.91, 1.25, -0.11], [0.8, 2.16, -0.29], [-0.25, -0.66, 0.45]]}, {"site": "P1", "mean": 3.57, "tensor": [[3.43, 0.04, -0.06], [0.33, 3.43, -0.01], [-0.32, 0.17, 3.85]]}, {"site": "P2", "mean": 3.46, "tensor": [[3.59, -0.17, -0.06], [-0.08, 3.44, 0.22], [-0.22, -0.14, 3.34]]}, {"site": "O1", "mean": -1.82, "tensor": [[-1.82, -0.82, 0.63], [-0.63, -1.96, 0.23], [0.76, 0.39, -1.69]]}, {"site": "O2", "mean": -1.7, "tensor": [[-2.4, -0.55, 0.17], [-0.45, -1.51, 0.26], [0.2, 0.31, -1.2]]}, {"site": "O3", "mean": -1.69, "tensor": [[-1.36, -0.03, -0.43], [0, -1.46, 0.19], [-0.4, 0.16, -2.26]]}, {"site": "O4", "mean": -1.7, "tensor": [[-1.8, 0.53, -0.35], [0.52, -1.56, 0.14], [-0.38, 0.21, -1.75]]}, {"site": "O5", "mean": -1.68, "tensor": [[-1.63, -0.48, -0.41], [-0.61, -1.7, -0.15], [-0.39, -0.19, -1.71]]}, {"site": "O6", "mean": -1.67, "tensor": [[-1.61, -0.07, 0.03], [-0.15, -2.16, 0.09], [0.05, 0.14, -1.24]]}, {"site": "O7", "mean": -1.78, "tensor": [[-1.44, 0.7, 0.63], [0.61, -1.89, -0.75], [0.65, -0.77, -2.01]]}], "infrared_active_frequencies_cm-1": [-597, 80, 97, 111, 131, 157, 164, 210, 216, 238, 266, 292, 298, 346, 351, 382, 413, 485, 514, 561, 582, 593, 608, 732, 957, 997, 1027, 1082, 1095, 1119, 1137, 1185, 1442], "permittivity_that_each_adds": null, "other_optical_frequencies_cm-1": [70, 81, 102, 118, 144, 177, 181, 205, 217, 248, 274, 302, 345, 362, 409, 453, 481, 528, 555, 574, 587, 630, 754, 940, 1008, 1055, 1075, 1110, 1157, 1180], "highest_polar_longitudinal_frequency_cm-1": 1456}, "structure": {"cell": {"a": 4.796, "b": 7.635, "c": 8.546, "alpha": 107.99, "beta": 97.06, "gamma": 106.26}, "sites": [["Ba", "2i", 0.1582, 0.4728, 0.7411], ["Ga", "1a", 0, 0, 0], ["H", "1b", 0, 0, 0.5], ["P", "2i", 0.3757, 0.1698, 0.375], ["P", "2i", 0.4491, 0.8165, 0.1383], ["O", "2i", 0.1546, 0.1482, 0.4888], ["O", "2i", 0.2235, 0.1316, 0.8682], ["O", "2i", 0.2552, 0.2031, 0.2158], ["O", "2i", 0.2559, 0.8387, 0.9945], ["O", "2i", 0.3317, 0.671, 0.5304], ["O", "2i", 0.3357, 0.6119, 0.1401], ["O", "2i", 0.4176, 0.9586, 0.3131]], "relaxed_in": "r²SCAN", "starting_structure": "a measured one from the Crystallography Open Database"}, "ground_state": {"method": "r²SCAN", "program": "dft", "energy_above_hull_meV_per_atom": 0, "magnetic_order": "none"}, "notes_on_the_results": {"notes": ["The static permittivity is too unsure to count as a result. A vibration at Γ is imaginary, at 597i cm⁻¹, so in r²SCAN the crystal would distort, unless zero-point motion or heat holds it. The ions' response holds only at a minimum. Moving the atoms along the vibration at 597i cm⁻¹ would lower the space group to P1. From the electrons and the real vibrations alone, the static permittivity would be principal values of 6.99, 8.56 and 8.90, with a mean of 8.15. That leaves out a polar vibration that came out imaginary or at zero, so a real crystal's value may be far higher for a field along that vibration's dipole.", "The lowest optical vibration's kinetic energy is 68% H, 18% P and 12% O, and the highest one's 95% H.", "By site, the lowest vibration's kinetic energy is 68% H and 17% P1.", "A proton lies in a short hydrogen bond, which harmonic vibrations describe poorly.", "The structure's symmetry forbids piezoelectricity."]}, "run_times": {"this_property": ["r²SCAN DFPT Γ-point phonons, permittivity and Born charges with their ground state (22 atoms, 40 k-points, further k-points of its own for the field's response): 51 s on 16 vCPUs (AMD EPYC)."]}}